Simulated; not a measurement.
{"formula": "Sr2Au3In2", "space_group": "Cmcm", "property": "electric field gradients and quadrupole couplings", "method": {"name": "r²SCAN", "program": "dft", "known_error": "These runs use's own PAW data, which differ from the ground state's."}, "notes": ["The gradients are for atoms at rest. Vzz is the tensor's principal value of largest size. A coupling is the size of eQVzz/h, for the isotope's tabulated quadrupole moment Q (Stone, IAEA, INDC(NDS)-0833, 2021). A site's number counts its element's sites in the structure's order.", "Spin–orbit coupling is left out, which can move the gradients at and beside Au and In. In our tests it moved some heavy elements' by next to nothing, and Bi's in Bi₂Se₃ by over half."], "caution": "Some of these results are doubtful; see the notes after them.", "structure": {"cell": {"a": 4.485, "b": 20.299, "c": 7.942}, "sites": [["Sr", "4c", 0, 0.056, 0.25], ["Sr", "4c", 0, 0.8525, 0.25], ["Au", "4c", 0, 0.2261, 0.25], ["Au", "8f", 0, 0.4387, 0.0662], ["In", "8f", 0, 0.3077, 0.5536]], "relaxed_in": "r²SCAN", "starting_structure": "a calculated one from the Alexandria database"}, "values": {"sites": {"Sr1": {"Vzz_1e21_V_per_m2": 1.07, "asymmetry": 0.64, "isotope": "87Sr", "quadrupole_coupling_size_MHz": 7.86, "highest_NQR_line_MHz": 1.27}, "Sr2": {"Vzz_1e21_V_per_m2": -4.67, "asymmetry": 0.81, "isotope": "87Sr", "quadrupole_coupling_size_MHz": 34.4, "highest_NQR_line_MHz": 5.42}, "Au1": {"Vzz_1e21_V_per_m2": 15.7, "asymmetry": 0.82, "Vzz_axis": "along b", "isotope": "197Au", "quadrupole_coupling_size_MHz": 208, "highest_NQR_line_MHz": 115}, "Au2": {"Vzz_1e21_V_per_m2": 29.1, "asymmetry": 0.73, "Vzz_axis": "along a", "isotope": "197Au", "quadrupole_coupling_size_MHz": 385, "highest_NQR_line_MHz": 209}, "In": {"Vzz_1e21_V_per_m2": 6.86, "asymmetry": 0.57, "isotope": "115In", "quadrupole_coupling_size_MHz": 128, "highest_NQR_line_MHz": 20.8}}}, "ground_state": {"method": "r²SCAN", "program": "dft", "energy_above_hull_meV_per_atom": 3, "magnetic_order": "none"}, "notes_on_the_results": {"notes": ["At Au1, a coarser mesh of k-points changes the gradient by 7%.", "By Löwdin's projections in the DFT code, Au1's d orbitals hold 9.62 electrons, and dxy + dx²−y² − (dxz + dyz)/2 − dz² is −0.05, with z along the axis of Vzz; Au2's d orbitals hold 9.70 electrons, and dxy + dx²−y² − (dxz + dyz)/2 − dz² is 0.00, with z along the axis of Vzz. These counts move charge from anions to cations, so they compare only between sites with like neighbours, and to about 0.03 electron. A positive imbalance makes Vzz more positive, but uneven p orbitals, which aren't counted, often outweigh it.", "The gradient at Au1 and Au2 is less sure than the known error says. Those of linear gold(I) were 11 to 38% too small, and those of square-planar gold(III) up to 1.9 mm/s off, most of all where the measured one is near zero.", "At Sr1, Sr2 and In, a coarser mesh of k-points may change the gradient by up to a quarter, or by 0.04 × 10²¹ V/m² where it is small.", "Where the asymmetry is near 1, Vzz's sign and axis say little."]}, "run_times": {"this_property": ["r²SCAN single point with electric field gradients (14 atoms, 600 k-points): 1.8 min on 4 vCPUs (Intel Xeon).", "r²SCAN single point with electric field gradients on a coarser k-mesh as a check (14 atoms, 288 k-points): 1.8 min on 4 vCPUs (Intel Xeon).", "r²SCAN single point (14 atoms, 288 k-points): 19 s on 16 vCPUs (AMD EPYC).", "Together these used 20 vCPU-minutes."]}}